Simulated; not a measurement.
{"material": "amorphous SiO₂/largely crystalline HfO₂ with an oxide layer of 50% Mg and 50% Zr", "family": "dipole layers between amorphous silica and largely crystalline hafnia", "design": {"dopant": "Zr", "codopant": "Mg", "share": 50}, "added_cations_1e14_per_cm2": {"Mg": 3.63, "Zr": 3.63}, "method": "Learned potentials made this structure. NEP89 quenched the two films, and PET-MAD relaxed them, and then, with every mass set to 25 u, melted the middle of the stack at 5000 K, held it at 3200 K for 4.5 ps, cooled it to 1400 K in 9 ps and then to 100 K, and relaxed it. r²SCAN at 500 eV (PAW, Γ point, dipole correction) then relaxed it for up to 12 steps, towards 0.12 eV/Å. Atoms tagged 0 stayed where the potentials put them, and those tagged 2 moved as one body. The undoped stacks' and crystalline oxides' values were calculated beforehand in the DFT code, with the same PAW files. A threshold shift is the vacuum step of a blank, which is the same stack with a layer of HfO₂, less this stack's.", "check_against_measurements": "This method missed its check: for six elements, differences between mean shifts were 0.32 V off, where 0.25 was allowed and predicting no change gives 0.44. That supports a large change's direction, and not its size. The other quantities are unchecked. No measured shift was compared for Zr.", "limits": "There is no silicon channel, gate metal or fixed charge, and the layer was put at the interface by hand. The potentials have no explicit long-range electrostatics. PET-MAD's energies favour large dipoles more than r²SCAN's do, so it probably exaggerates differences between layers. The slab's free faces can set its gap. The melt's height is fixed by an assumed volume for each oxide, which the added thickness mostly repeats.", "note": "This is one small glass. Its step scatters from glass to glass by 0.6 to 1.2 V, depending on the layer, so only the mean of many is a prediction. A state's shares are as the DFT code divides it among the atoms, and another division would give other shares.", "zero_of_the_shifts": "The blank only adds HfO₂ to HfO₂, which should shift nothing, yet its vacuum step lies 0.26 ± 0.05 V from that of the stack with no layer, for an unknown cause. So the zero of these shifts is unsure by about that much, and those from the blank were mostly more negative than the measured ones. This layer's mean shift is negative from the blank and positive from the stack with no layer, so the calculation doesn't show which way it moves a threshold.", "threshold_shift_of_all_cells_V": {"mean": -0.186, "standard_error": 0.068, "cells": 127, "mean_from_the_stack_with_no_layer": 0.075}, "r2SCAN": {"vacuum_step_hafnia_less_silica_eV": -1.84, "slab_gap_eV": 3.998, "highest_filled_state_shares": {"O": 0.94, "Si": 0.01, "Hf": 0.03, "Mg": 0.01, "Zr": 0.01}, "lowest_empty_state_shares": {"O": 0.4, "Si": 0.0, "Hf": 0.58, "Mg": 0.0, "Zr": 0.02}, "threshold_shift_V": 0.281, "largest_force_left_eV_per_angstrom": 0.11, "dopants": {"Mg": {"effective_coordination_number": 4.22, "oxygen_bond_angstrom": 2.022, "share_of_its_oxygens_on_Si": 0.69, "share_of_its_oxygens_on_Hf": 0.44}, "Zr": {"effective_coordination_number": 5.84, "oxygen_bond_angstrom": 2.103, "share_of_its_oxygens_on_Si": 0.4, "share_of_its_oxygens_on_Hf": 0.6}}, "Si_O_Si_bridges": 41, "oxygens_on_one_Si": 14, "O_O_bonds": 0}, "structure_from_the_learned_potentials": {"cell_angstrom": [10.5, 10.5, 29.0], "elements": "O O Si O O O O Si Si O O Si O O O Si O O Si Si Si O O Si O O O Si O O Si Si O O O O O Si Si O O O Si Si O O Si O O Si O O O O O O O O O Si O Si Si O O O O Si Si O O Si O Hf O Hf O Hf Hf O O Hf Hf O O O O Hf O O O O O O O Hf O Hf O Hf O Hf O O Hf O O Hf O O O Hf O Hf O O O O O Hf O O O Hf O O O O Hf Hf O Hf Hf Hf O O O Hf O O O O O Hf O O Mg Zr O Zr O Mg O O O O Zr O O Zr Mg Mg O O", "tags": "01110100010100111001001000001100110001001010111011101010000110101111011111221112112122221122211211111212211122222222111112111212122112122221122211111111111111111111", "positions_angstrom": [[2.293, 9.936, 7.405], [7.823, 0.586, 10.165], [6.371, 6.62, 12.721], [3.013, 5.091, 11.431], [10.026, 10.475, 7.61], [9.442, 5.842, 11.966], [7.614, 9.796, 6.301], [3.198, 8.731, 6.811], [0.568, 2.601, 8.878], [1.804, 10.43, 14.674], [9.346, 1.275, 5.513], [1.962, 0.598, 13.187], [1.461, 1.271, 8.886], [9.196, 4.045, 5.645], [9.205, 5.067, 14.36], [6.978, 5.974, 9.86], [5.404, 7.65, 13.462], [6.15, 9.936, 8.457], [1.002, 10.329, 8.305], [8.171, 1.436, 13.908], [3.392, 6.002, 7.687], [3.493, 7.612, 7.964], [7.517, 10.498, 13.924], [0.441, 7.893, 6.01], [5.853, 1.203, 6.495], [0.282, 7.858, 7.652], [1.754, 5.787, 7.754], [6.083, 5.442, 6.952], [8.351, 6.906, 9.792], [5.263, 0.561, 10.86], [0.398, 6.431, 8.462], [9.341, 2.633, 6.434], [7.211, 4.467, 10.27], [3.718, 2.725, 10.547], [2.081, 8.043, 5.739], [0.166, 2.857, 7.336], [4.703, 9.292, 6.329], [3.041, 4.127, 10.057], [6.062, 10.117, 6.841], [10.09, 9.16, 5.429], [5.33, 2.664, 12.598], [6.029, 2.026, 8.956], [2.713, 5.469, 13.049], [9.2, 10.286, 6.205], [0.972, 9.434, 9.683], [1.524, 3.754, 9.545], [0.371, 9.576, 11.167], [9.614, 5.577, 7.867], [10.107, 0.454, 11.366], [4.413, 1.726, 11.639], [9.729, 2.481, 9.836], [6.267, 6.156, 8.395], [3.936, 5.049, 14.116], [4.55, 5.86, 6.486], [3.448, 0.855, 12.612], [10.116, 6.56, 5.499], [7.469, 5.895, 6.179], [5.995, 3.833, 6.956], [8.076, 2.392, 7.414], [6.298, 0.58, 9.622], [1.444, 9.663, 12.414], [9.087, 5.544, 6.29], [8.989, 1.462, 10.858], [3.85, 4.76, 8.657], [9.834, 8.38, 11.434], [1.383, 4.715, 13.562], [6.206, 6.742, 11.115], [9.591, 6.926, 10.791], [6.465, 2.39, 7.438], [8.368, 2.131, 12.249], [0.469, 6.533, 10.031], [9.254, 6.41, 13.464], [6.243, 4.54, 19.827], [8.291, 0.555, 19.284], [4.635, 0.538, 21.561], [8.127, 1.8, 23.14], [1.206, 1.989, 13.098], [1.042, 5.944, 19.446], [5.932, 3.441, 17.874], [6.373, 2.951, 23.569], [4.377, 4.884, 17.816], [9.819, 8.33, 17.972], [9.873, 4.386, 22.038], [0.144, 8.86, 16.213], [4.634, 5.788, 21.556], [9.88, 0.51, 23.514], [1.124, 0.544, 21.557], [4.629, 7.048, 23.137], [4.222, 2.464, 18.778], [9.638, 1.503, 14.618], [9.882, 8.201, 23.567], [8.13, 8.516, 21.754], [4.632, 8.515, 21.749], [4.66, 10.057, 17.757], [6.455, 4.631, 16.121], [4.628, 1.8, 23.14], [6.382, 9.906, 19.893], [4.684, 5.946, 19.465], [2.895, 8.036, 15.943], [6.139, 8.592, 17.935], [4.637, 2.856, 16.242], [1.124, 1.801, 23.139], [1.644, 10.49, 17.634], [1.124, 3.268, 21.748], [1.126, 7.051, 23.134], [2.903, 10.165, 19.857], [2.862, 5.103, 19.958], [8.39, 5.0, 16.194], [6.384, 0.51, 23.512], [4.627, 3.262, 21.745], [2.876, 5.758, 23.5], [9.88, 9.638, 22.041], [8.123, 5.794, 21.557], [2.875, 4.381, 22.035], [8.124, 3.267, 21.75], [1.118, 5.791, 21.554], [6.678, 1.684, 18.672], [4.236, 7.71, 18.673], [5.984, 8.052, 16.08], [1.43, 8.392, 14.554], [9.952, 4.569, 19.878], [2.877, 8.198, 23.566], [9.959, 9.72, 19.753], [4.775, 0.663, 19.424], [9.713, 1.888, 19.954], [6.378, 5.758, 23.513], [7.817, 7.233, 13.411], [6.377, 8.2, 23.571], [2.845, 8.912, 17.746], [6.383, 9.634, 22.043], [8.135, 0.543, 21.559], [0.97, 0.641, 19.419], [8.161, 5.755, 19.399], [6.376, 4.385, 22.04], [8.061, 4.111, 18.107], [9.875, 2.952, 23.567], [2.877, 0.509, 23.508], [8.129, 7.048, 23.141], [2.876, 2.95, 23.565], [9.71, 7.042, 19.615], [9.746, 1.107, 17.722], [1.129, 8.518, 21.743], [9.874, 5.76, 23.509], [2.88, 9.634, 22.04], [7.242, 2.64, 14.493], [8.058, 9.387, 17.926], [4.321, 7.076, 14.94], [2.826, 3.414, 17.485], [1.194, 4.753, 17.843], [0.447, 3.244, 14.519], [6.6, 6.98, 19.105], [0.325, 0.452, 16.105], [10.321, 7.425, 14.02], [1.552, 2.456, 18.812], [1.373, 7.717, 18.507], [6.454, 5.066, 13.189], [10.143, 3.141, 18.297], [9.775, 3.598, 16.315], [8.792, 6.599, 17.324], [5.445, 3.629, 14.534], [6.786, 8.809, 14.388], [7.008, 3.627, 11.942], [1.729, 2.696, 15.935], [2.569, 7.059, 13.448]]}, "structure_after_r2SCAN": {"cell_angstrom": [10.5, 10.5, 29.0], "elements": "O O Si O O O O Si Si O O Si O O O Si O O Si Si Si O O Si O O O Si O O Si Si O O O O O Si Si O O O Si Si O O Si O O Si O O O O O O O O O Si O Si Si O O O O Si Si O O Si O Hf O Hf O Hf Hf O O Hf Hf O O O O Hf O O O O O O O Hf O Hf O Hf O Hf O O Hf O O Hf O O O Hf O Hf O O O O O Hf O O O Hf O O O O Hf Hf O Hf Hf Hf O O O Hf O O O O O Hf O O Mg Zr O Zr O Mg O O O O Zr O O Zr Mg Mg O O", "tags": "01110100010100111001001000001100110001001010111011101010000110101111011111221112112122221122211211111212211122222222111112111212122112122221122211111111111111111111", "positions_angstrom": [[2.293, 9.936, 7.405], [7.807, 0.574, 10.143], [6.341, 6.591, 12.638], [3.032, 5.092, 11.34], [10.026, 10.475, 7.61], [9.343, 5.833, 11.823], [7.614, 9.796, 6.301], [3.198, 8.731, 6.811], [0.568, 2.601, 8.878], [1.748, 10.446, 14.577], [9.346, 1.275, 5.513], [1.924, 0.609, 13.103], [1.461, 1.271, 8.886], [9.196, 4.045, 5.645], [9.123, 4.933, 14.14], [7.036, 5.983, 9.803], [5.35, 7.628, 13.321], [6.15, 9.936, 8.457], [1.002, 10.329, 8.305], [8.088, 1.428, 13.81], [3.392, 6.002, 7.687], [3.493, 7.612, 7.964], [7.425, 10.494, 13.789], [0.441, 7.893, 6.01], [5.853, 1.203, 6.495], [0.282, 7.858, 7.652], [1.754, 5.787, 7.754], [6.083, 5.442, 6.952], [8.358, 6.977, 9.685], [5.217, 0.507, 10.809], [0.398, 6.431, 8.462], [9.341, 2.633, 6.434], [7.295, 4.476, 10.172], [3.669, 2.68, 10.473], [2.081, 8.043, 5.739], [0.166, 2.857, 7.336], [4.703, 9.292, 6.329], [3.031, 4.108, 10.006], [6.062, 10.117, 6.841], [10.09, 9.16, 5.429], [5.32, 2.637, 12.471], [6.029, 2.026, 8.956], [2.652, 5.469, 12.923], [9.2, 10.286, 6.205], [0.954, 9.422, 9.665], [1.504, 3.767, 9.522], [0.324, 9.574, 11.125], [9.614, 5.577, 7.867], [10.057, 0.439, 11.351], [4.376, 1.692, 11.553], [9.726, 2.474, 9.824], [6.267, 6.156, 8.395], [3.847, 5.04, 14.007], [4.55, 5.86, 6.486], [3.422, 0.854, 12.562], [10.116, 6.56, 5.499], [7.469, 5.895, 6.179], [5.995, 3.833, 6.956], [8.076, 2.392, 7.414], [6.287, 0.572, 9.608], [1.426, 9.651, 12.34], [9.087, 5.544, 6.29], [8.966, 1.461, 10.824], [3.85, 4.76, 8.657], [9.786, 8.387, 11.418], [1.303, 4.716, 13.369], [6.249, 6.735, 11.04], [9.568, 6.96, 10.713], [6.465, 2.39, 7.438], [8.313, 2.148, 12.188], [0.482, 6.572, 10.025], [9.21, 6.332, 13.341], [6.115, 4.54, 19.57], [8.166, 0.553, 19.023], [4.504, 0.55, 21.294], [7.996, 1.811, 22.872], [1.152, 1.98, 12.93], [0.915, 5.943, 19.182], [5.814, 3.433, 17.657], [6.242, 2.962, 23.301], [4.25, 4.911, 17.555], [9.684, 8.313, 17.706], [9.742, 4.397, 21.77], [0.005, 8.854, 15.961], [4.504, 5.799, 21.288], [9.749, 0.521, 23.247], [0.993, 0.555, 21.289], [4.498, 7.059, 22.87], [4.108, 2.491, 18.577], [9.578, 1.458, 14.459], [9.752, 8.212, 23.3], [8.0, 8.527, 21.486], [4.501, 8.526, 21.481], [4.531, 10.071, 17.514], [6.311, 4.647, 15.933], [4.497, 1.811, 22.873], [6.257, 9.906, 19.637], [4.557, 5.95, 19.204], [2.795, 8.029, 15.759], [6.012, 8.604, 17.735], [4.526, 2.819, 16.058], [0.994, 1.812, 22.871], [1.482, 10.461, 17.41], [0.993, 3.279, 21.48], [0.996, 7.062, 22.866], [2.777, 10.164, 19.603], [2.732, 5.086, 19.692], [8.259, 4.94, 15.957], [6.253, 0.521, 23.244], [4.496, 3.273, 21.478], [2.746, 5.77, 23.232], [9.749, 9.649, 21.773], [7.992, 5.805, 21.289], [2.745, 4.392, 21.767], [7.994, 3.278, 21.482], [0.988, 5.802, 21.286], [6.544, 1.671, 18.426], [4.115, 7.733, 18.481], [5.853, 8.03, 15.902], [1.362, 8.392, 14.37], [9.829, 4.572, 19.622], [2.746, 8.209, 23.298], [9.821, 9.716, 19.503], [4.654, 0.678, 19.167], [9.586, 1.887, 19.711], [6.247, 5.77, 23.246], [7.774, 7.164, 13.386], [6.246, 8.211, 23.303], [2.724, 8.927, 17.544], [6.252, 9.645, 21.775], [8.004, 0.554, 21.291], [0.831, 0.644, 19.171], [8.041, 5.748, 19.132], [6.245, 4.396, 21.772], [7.942, 4.085, 17.864], [9.744, 2.963, 23.3], [2.746, 0.52, 23.24], [7.998, 7.059, 22.874], [2.745, 2.961, 23.298], [9.568, 7.039, 19.35], [9.619, 1.108, 17.491], [0.999, 8.529, 21.476], [9.743, 5.771, 23.242], [2.75, 9.645, 21.773], [7.172, 2.616, 14.456], [7.935, 9.386, 17.672], [4.241, 7.064, 14.79], [2.718, 3.433, 17.266], [1.066, 4.761, 17.588], [0.349, 3.243, 14.313], [6.478, 6.96, 18.839], [0.189, 0.432, 15.891], [10.324, 7.27, 13.917], [1.432, 2.445, 18.564], [1.238, 7.711, 18.257], [6.376, 5.032, 13.074], [10.033, 3.135, 18.053], [9.661, 3.557, 16.099], [8.69, 6.562, 17.042], [5.342, 3.599, 14.378], [6.706, 8.801, 14.252], [6.971, 3.631, 11.808], [1.646, 2.732, 15.717], [2.521, 7.063, 13.28]]}, "run_times": ["melt and quench of 2 cells with the learned potential PET-MAD, 64 runs (164 atoms): 2,145 to 4,724 s each on 4 vCPUs (AMD EPYC, Intel Xeon).", "r²SCAN relaxation, 127 runs (164 atoms): 98 to 1,416 s each on 16 vCPUs (AMD EPYC, Intel Xeon).", "HSE06 single point, 4 runs (164 atoms): 370 to 740 s each on 16 vCPUs (AMD EPYC, Intel Xeon)."]}